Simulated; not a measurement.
{"formula": "Hf2Si", "space_group": "I4/mcm", "property": "phonon spectrum", "method": {"name": "harmonic phonons by finite displacements in r²SCAN", "program": "The DFT code for the forces and phonopy 4.13 for the interpolation, with our own scripts for the force constants and sums", "known_error": "In our tests on crystals that r²SCAN makes metals without moments, the entropy at 298 K was typically 2% from the measured one and at worst 13% too low (13 crystals), the highest optical frequency at Γ, without any longitudinal shift, typically 4% and at worst 14% (14), and the zone's boundary wasn't tested."}, "notes": ["The force constants are from frozen waves at 4 distinct wavevectors, on a superlattice that is at least 10 Å across.", "The electrons are smeared by 0.15 eV, which weakens any anomaly that comes from the Fermi surface.", "The sums over the modes are given whether or not the crystal survives to each temperature, and leave out anharmonicity, thermal expansion and the electrons' part.", "The k-points can move a metal's low modes far: in our tests a denser mesh raised one by half in one metal, and made a large imaginary one real in another.", "An instability that the Fermi surface causes between the calculated wavevectors could be missed, as could a weak one to a uniform strain.", "The Debye temperature is that of a Debye spectrum with the same mean frequency, and can lie far from the usual one, which rests on the sound waves.", "The dispersion's lines are in the reciprocal axes of the conventional cell, and run from Γ up to the wave that doubles the primitive cell. A point with * is interpolated, which is least sure for the lowest branches, and can make a real mode imaginary.", "Wavevectors q are in the reciprocal axes of the conventional cell.", "The values leave out spin–orbit coupling."], "structure": {"cell": {"a": 6.556, "c": 5.171}, "sites": [["Hf", "8h", 0.1568, 0.6568, 0], ["Si", "4a", 0, 0, 0.25]], "relaxed_in": "r²SCAN", "starting_structure": "a calculated one from the Materials Project"}, "values": {"has_imaginary_modes": false, "highest_frequency_cm-1": 350, "optical_frequencies_at_gamma_cm-1": [111, 111, 112, 112, 120, 128, 139, 150, 161, 265, 334, 334, 340, 349, 349], "frequencies_at_zone_boundary_cm-1": {"q = (1/2, 1/2, 0)": [83, 90, 92, 103, 116, 118, 119, 133, 142, 146, 147, 148, 259, 324, 334, 336, 336, 342], "q = (1/2, 0, 1/2)": [94, 94, 112, 112, 126, 126, 135, 135, 144, 144, 150, 150, 328, 328, 343, 343, 344, 344], "q = (0, 0, 1)": [108, 108, 113, 113, 121, 126, 136, 141, 141, 144, 149, 156, 259, 325, 325, 329, 338, 338]}, "dispersion_cm-1": {"(ζ, 0, 0)": {"ζ = 0": [0, 0, 0, 111, 111, 112, 112, 120, 128, 139, 150, 161, 265, 334, 334, 340, 349, 349], "ζ = 1/4*": [36, 42, 60, 112, 113, 115, 115, 118, 131, 141, 148, 158, 263, 332, 333, 338, 346, 346], "ζ = 1/2*": [69, 79, 107, 114, 117, 118, 121, 124, 137, 142, 145, 154, 260, 329, 330, 335, 341, 342], "ζ = 3/4*": [96, 104, 112, 113, 120, 124, 134, 139, 140, 142, 144, 154, 259, 326, 327, 331, 339, 339], "ζ = 1": [108, 108, 113, 113, 121, 126, 136, 141, 141, 144, 149, 156, 259, 325, 325, 329, 338, 338]}, "(ζ, ζ, 0)": {"ζ = 0": [0, 0, 0, 111, 111, 112, 112, 120, 128, 139, 150, 161, 265, 334, 334, 340, 349, 349], "ζ = 1/8*": [26, 30, 43, 111, 111, 112, 117, 119, 130, 140, 149, 159, 264, 332, 334, 339, 347, 348], "ζ = 1/4*": [50, 57, 80, 107, 113, 113, 116, 128, 132, 142, 148, 156, 262, 329, 334, 338, 342, 346], "ζ = 3/8*": [70, 79, 100, 107, 109, 115, 117, 133, 140, 144, 148, 150, 260, 325, 334, 336, 338, 343], "ζ = 1/2": [83, 90, 92, 103, 116, 118, 119, 133, 142, 146, 147, 148, 259, 324, 334, 336, 336, 342]}, "(0, 0, ζ)": {"ζ = 0": [0, 0, 0, 111, 111, 112, 112, 120, 128, 139, 150, 161, 265, 334, 334, 340, 349, 349], "ζ = 1/4*": [55, 55, 81, 111, 111, 121, 121, 121, 134, 145, 150, 158, 290, 337, 337, 342, 350, 350], "ζ = 1/2*": [95, 95, 114, 114, 124, 125, 129, 129, 142, 148, 151, 153, 325, 331, 341, 341, 347, 347], "ζ = 3/4*": [106, 106, 120, 120, 127, 128, 133, 133, 141, 145, 146, 156, 289, 332, 332, 334, 342, 342], "ζ = 1": [108, 108, 113, 113, 121, 126, 136, 141, 141, 144, 149, 156, 259, 325, 325, 329, 338, 338]}}, "density_of_states": {"bin_width_cm-1": 20, "percent_of_modes": [0, 0, 1, 2, 7, 17, 19, 20, 0, 0, 0, 0, 0, 2, 1, 1, 16, 13]}, "mean_frequency_cm-1": 192, "mean_frequency_by_element_cm-1": {"Hf": 127, "Si": 322}, "debye_temperature_of_the_mean_frequency_K": 368, "widest_gap_cm-1": 98, "branch_groups": [{"branches": 12, "range_cm-1": [0, 161], "kinetic_energy_percent": {"Hf": 98}}, {"branches": 6, "range_cm-1": [259, 350], "kinetic_energy_percent": {"Si": 96}}], "zero_point_energy_meV_per_atom": 35.7, "vibrational_free_energy_meV_per_atom": {"50 K": 35, "100 K": 32, "200 K": 15, "298 K": -13, "600 K": -139, "1000 K": -366}, "vibrational_entropy_J_per_K_mol_atoms": {"50 K": 2.7, "100 K": 10.0, "200 K": 22.5, "298 K": 31.3, "600 K": 47.9, "1000 K": 60.5}, "isochoric_heat_capacity_J_per_K_mol_atoms": {"50 K": 6.7, "100 K": 14.5, "200 K": 20.9, "298 K": 22.9, "600 K": 24.4, "1000 K": 24.7}, "isochoric_specific_heat_at_298_K_J_per_g_K": 0.178, "mean_on_site_force_constant_N_per_m": {"Hf": 184, "Si": 175}, "rms_displacement_along_one_axis_at_298_K_Å": {"Hf": 0.057, "Si": 0.063}, "rms_displacement_along_one_axis_at_0_K_Å": {"Hf": 0.028, "Si": 0.045}, "rms_displacement_by_axis_at_298_K_Å": {"Hf": {"c": 0.058, "perpendicular to c": 0.057}, "Si": {"c": 0.064, "perpendicular to c": 0.062}}}, "ground_state": {"method": "r²SCAN", "program": "dft", "energy_above_hull_meV_per_atom": 0, "magnetic_order": "none"}, "notes_on_the_results": {"notes": ["The zone's boundary is listed only where a wave doubles the cell. The softest mode there has 89% of its kinetic energy on Hf and 11% on Si, and moves the atoms mostly perpendicular to c. Hf moves furthest."]}, "run_times": {"this_property": ["r²SCAN single point (6 atoms, 768 k-points): 10 s on 4 vCPUs (AMD EPYC).", "r²SCAN single point, 14 runs: from 25 s (6 atoms, 768 k-points) to 92 s (12 atoms, 384 k-points) on 16 vCPUs, summing to 11 min.", "phonopy, phonon spectrum and thermal properties from given force constants (6 atoms): 2 s on 4 vCPUs (AMD EPYC).", "phonopy, phonon density of states from given force constants (6 atoms): 3 s on 4 vCPUs (AMD EPYC).", "phonopy, phonon dispersion from given force constants (6 atoms): 2 s on 4 vCPUs (AMD EPYC).", "Together these used 2.9 vCPU-hours."]}}